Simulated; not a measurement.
{"material": "NiGe on CdSe(0001)", "family": "semiconductors under one contact", "design": {"semiconductor": "CdSe", "face": "(0001)", "contact": "NiGe"}, "name": "NiGe on CdSe(0001)", "semiconductor": "CdSe", "semiconductor_face": "(0001)", "contact": "NiGe", "contact_structure": "MnP type", "contact_space_group": "Pnma", "spin": "none, so any magnetic order is left out", "terminating_element": null, "segregated_element": null, "method": "Periodic cells of alternating semiconductor and contact, each with two interfaces and its own orientation of the contact, which takes the strain. The learned potential PET-MAD chose each cell's endings and arrangement. Our DFT code then relaxed all but the semiconductor's middle in r²SCAN (PAW, 480 eV). A barrier joins r²SCAN's Fermi level to the bulk's HSE06 band edges through the electrostatic potential in that middle, with spin–orbit coupling in the valence edge. It is the named face's, and the interface energy is the mean of that face's and the opposite one's. The interface energy is against the bulk semiconductor and the strained contact, whose strain energy is the learned potential's, at the chemical potentials given, which are in the middle of any range that is left free, and against the pure element for any added atoms. That with no reservoir has each cell at the potentials that favour it least, of those that the two crystals allow. A relaxation has settled once its forces are under 0.12 eV/Å and the next step promises under 0.03 eV, or once they are under 0.35 eV/Å and two steps have gained under 0.03 eV.", "check_against_measurements": {"summary": "The calculated electron barriers were compared with 84 published values, for cleanly laid metals and a few silicides on 16 semiconductors, and their difference between two semiconductors under one contact was 0.42 eV off (root mean square), or 0.38 eV without two partly finished cases. Diamond, SiC, GaN and ZnO were then set aside, as their barriers had been 0.6 to 1.2 eV off in separate checks of changing the contact, and on the other eleven it was 0.30 eV off, against 0.58 eV for predicting none, with barriers that were 0.16 eV too low on average, and nearly 0.4 eV on ZnS, ZnTe and CdTe. The difference between two contacts on one III–V crystal was worse than predicting none, and so was that between two nitrides or other such compounds on Si or Ge. On Ge, counting a later comparison, six of the seven contacts that were calculated under 0.35 eV measure 0.49 to 0.60. The ordered alloys, InAs, GaSb, AlSb, AlP, BP, BAs, BeTe, CdSe, the polar faces of CdS, compound contacts on any of these but Si and Ge, hole barriers, interface energies and the effect of changing the face are unchecked.", "properties": {"electron barrier": {"bar": "missed, with an error in a change of 0.42 eV, against a bar of 0.40 and 1.50 for predicting no change, once two partly finished cases are counted", "least_change_taken_as_resolved": "0.45 eV"}}, "failed": {"a barrier's change between two contacts on one III–V crystal": "an error in a change of 0.22 eV, against a bar of 0.40 and 0.17 for predicting no change", "a barrier's change between two nitrides or other such compounds on Si or Ge": "an error in a change of 0.36 eV, against a bar of 0.40 and 0.26 for predicting no change"}}, "notes": ["on this polar face the barrier is rough, as the potential's slope in the semiconductor's middle is followed in a straight line to the face", "every interface is clean and at 0 K; the search lets the outer 3 to 4 Å of each crystal mix, which for a reactive metal can take up most or all of the contact, as that may be only 11 Å thick", "the search is short and can miss the lowest arrangement, and the barriers have no image lowering or band bending", "the k-mesh is shifted to leave out the zone's centre, so states at a band's very edge aren't sampled; a negative barrier means that the Fermi level lies in the band, and its size is rough", "VASP supplied the band edges' small steps from the k-mesh to the true extrema, and the spin–orbit shift", "the search could add or remove outer atoms, so the element that meets the contact needn't be the one that usually ends this face"], "caution": "Some of these results are doubtful; see the notes after them.", "electron_barrier_eV": -0.01, "hole_barrier_eV": 1.43, "hse06_band_gap_eV": 1.41, "interface_energy_J_per_m2": 1.17, "interface_energy_with_no_reservoir_J_per_m2": 1.69, "values_are": "means over the cells", "cells_without_a_result": 0, "barrier_standard_error_eV": 0.1, "barrier_standard_error_is": "from the 0.14 eV by which such a contact's cells usually scatter", "chemical_potentials_against_the_elements_eV": {"Cd": -0.76, "Se": -0.76, "Ni": -0.26, "Ge": -0.26}, "cells": [{"contact_face": "(100)", "contact_strains_percent": [-0.9, -3.8], "area_angstrom2": 114.5, "formula": "Cd48Ge61Ni71Se56", "electron_barrier_eV": -0.0, "hole_barrier_eV": 1.42, "interface_energy_J_per_m2": 1.14, "rough_electron_barrier_at_the_opposite_face_eV": 0.32, "k_mesh": [4, 4, 1], "largest_force_eV_per_angstrom": 0.092, "relaxation_settled": true, "thickest_mixed_layer_angstrom": 0.0, "contact_atoms": 132, "contact_atoms_over_3.6_angstrom_from_the_semiconductors": 91, "structure_from_the_learned_potential": {"lattice_angstrom": [[-2.173, 11.292, 0.0], [-8.692, -7.528, 0.0], [-0.751, 5.216, 41.349]], "species": ["Ni", "Ni", "Ni", "Ni", "Ni", "Ni", "Ni", "Ni", "Ni", "Ni", "Ni", "Ni", "Ge", "Ge", "Ge", "Ge", "Ge", "Ge", "Ge", "Ge", "Ge", "Ge", "Ge", "Ge", "Ni", "Ni", "Ni", "Ni", "Ni", "Ni", "Ni", "Ni", "Ni", "Ni", "Ni", "Se", "Se", "Se", "Se", "Se", "Se", "Se", "Cd", "Cd", "Cd", "Cd", "Cd", "Cd", "Se", "Se", "Se", "Se", "Se", "Se", "Se", "Cd", "Cd", "Cd", "Cd", "Cd", "Cd", "Cd", "Se", "Se", "Se", "Se", "Se", "Se", "Se", "Cd", "Cd", "Cd", "Cd", "Cd", "Cd", "Cd", "Se", "Se", "Se", "Se", "Se", "Se", "Se", "Cd", "Cd", "Cd", "Cd", "Cd", "Cd", "Cd", "Se", "Se", "Se", "Se", "Se", "Se", "Se", "Cd", "Cd", "Cd", "Cd", "Cd", "Cd", "Cd", "Se", "Se", "Se", "Se", "Se", "Se", "Se", "Cd", "Cd", "Cd", "Cd", "Cd", "Cd", "Cd", "Se", "Se", "Se", "Se", "Se", "Se", "Se", "Cd", "Cd", "Cd", "Cd", "Cd", "Cd", "Cd", "Se", "Se", "Se", "Se", "Se", "Se", "Se", "Ge", "Ni", "Ni", "Ni", "Ni", "Ni", "Ni", "Ni", "Ni", "Ni", "Ni", "Ni", "Ni", "Ge", "Ge", "Ge", "Ge", "Ge", "Ge", "Ge", "Ge", "Ge", "Ge", "Ge", "Ge", "Ni", "Ni", "Ni", "Ni", "Ni", "Ni", "Ni", "Ni", "Ni", "Ni", "Ni", "Ni", "Ge", "Ge", "Ge", "Ge", "Ge", "Ge", "Ge", "Ge", "Ge", "Ge", "Ge", "Ge", "Ni", "Ni", "Ni", "Ni", "Ni", "Ni", "Ni", "Ni", "Ni", "Ni", "Ni", "Ni", "Ge", "Ge", "Ge", "Ge", "Ge", "Ge", "Ge", "Ge", "Ge", "Ge", "Ge", "Ge", "Ni", "Ni", "Ni", "Ni", "Ni", "Ni", "Ni", "Ni", "Ni", "Ni", "Ni", "Ni", "Ge", "Ge", "Ge", "Ge", "Ge", "Ge", "Ge", "Ge", "Ge", "Ge", "Ge", "Ge"], "cartesian_positions_angstrom": [[-4.661, 5.177, -17.324], [-8.999, 1.394, -17.212], [-4.64, -3.659, -17.22], [-6.801, -1.138, -17.211], [-2.447, 2.653, -17.221], [-6.218, 1.546, -17.183], [-8.378, 3.961, -17.172], [-1.911, 5.316, -17.15], [-0.214, 0.057, -17.137], [-8.444, -4.71, -17.139], [-4.02, -0.984, -17.111], [-4.094, 7.845, -17.098], [-6.761, 5.468, -16.244], [-4.552, 3.102, -16.25], [-8.905, -0.729, -16.145], [-2.248, 0.548, -16.12], [-6.707, -3.243, -16.109], [-2.35, 9.288, -16.011], [-7.656, -6.388, -15.528], [-3.582, 6.082, -15.481], [-7.76, 2.27, -15.441], [-5.612, -0.101, -15.446], [-1.321, 3.668, -15.405], [-3.501, -2.672, -15.372], [-3.07, 2.226, -14.705], [-5.269, 4.693, -14.658], [-7.306, -1.511, -14.667], [-5.135, -4.213, -14.667], [-9.462, 0.856, -14.459], [-5.65, 2.065, -14.549], [-3.505, -0.466, -14.537], [-7.928, -4.376, -14.54], [-1.492, 5.794, -14.531], [-7.83, 4.397, -14.426], [-3.549, 8.15, -14.407], [-2.122, -1.38, -12.902], [-6.397, 5.948, -12.901], [-9.029, 2.702, -12.903], [-4.207, 2.209, -12.683], [-2.225, 6.996, -12.728], [-8.8, -4.94, -12.476], [-6.697, -1.424, -12.466], [-2.224, 4.223, -12.195], [-6.56, 3.399, -11.97], [-6.424, -4.006, -11.804], [-8.586, 0.239, -11.654], [-4.348, -0.439, -11.781], [-0.293, 0.075, -11.711], [-6.506, 3.74, -9.368], [-2.222, 3.881, -9.467], [-4.361, 7.517, -9.593], [-4.304, -0.021, -9.213], [-6.454, -3.835, -9.186], [-8.712, 0.038, -9.09], [-0.077, 0.025, -9.128], [-8.786, -4.912, -8.435], [-2.356, 6.348, -8.416], [-6.495, -1.288, -8.41], [-8.686, 2.597, -8.392], [-2.19, -1.477, -8.392], [-4.296, 2.551, -8.436], [-6.334, 6.302, -8.416], [-8.692, -5.018, -5.757], [-2.173, 6.273, -5.757], [-6.519, -1.255, -5.757], [-8.692, 2.509, -5.757], [-2.173, -1.255, -5.757], [-4.346, 2.509, -5.757], [-6.519, 6.273, -5.757], [-6.519, -3.764, -4.877], [-8.692, 0.0, -4.877], [-4.346, 0.0, -4.877], [-6.519, 3.764, -4.877], [0.0, 0.0, -4.877], [-2.173, 3.764, -4.877], [-4.346, 7.528, -4.877], [-6.519, -3.764, -2.212], [-8.692, 0.0, -2.212], [-4.346, 0.0, -2.212], [-6.519, 3.764, -2.212], [0.0, 0.0, -2.212], [-2.173, 3.764, -2.212], [-4.346, 7.528, -2.212], [-8.692, -5.018, -1.332], [-2.173, 6.273, -1.332], [-6.519, -1.255, -1.332], [-8.692, 2.509, -1.332], [-2.173, -1.255, -1.332], [-4.346, 2.509, -1.332], [-6.519, 6.273, -1.332], [-8.692, -5.018, 1.332], [-2.173, 6.273, 1.332], [-6.519, -1.255, 1.332], [-8.692, 2.509, 1.332], [-2.173, -1.255, 1.332], [-4.346, 2.509, 1.332], [-6.519, 6.273, 1.332], [-6.519, -3.764, 2.212], [-8.692, 0.0, 2.212], [-4.346, 0.0, 2.212], [-6.519, 3.764, 2.212], [0.0, 0.0, 2.212], [-2.173, 3.764, 2.212], [-4.346, 7.528, 2.212], [-6.519, -3.764, 4.877], [-8.692, 0.0, 4.877], [-4.346, 0.0, 4.877], [-6.519, 3.764, 4.877], [0.0, 0.0, 4.877], [-2.173, 3.764, 4.877], [-4.346, 7.528, 4.877], [-8.692, -5.018, 5.757], [-2.173, 6.273, 5.757], [-6.519, -1.255, 5.757], [-8.692, 2.509, 5.757], [-2.173, -1.255, 5.757], [-4.346, 2.509, 5.757], [-6.519, 6.273, 5.757], [-8.745, -5.018, 8.421], [-2.208, 6.29, 8.464], [-6.476, -1.235, 8.413], [-8.798, 2.491, 8.471], [-2.064, -1.349, 8.479], [-4.295, 2.51, 8.379], [-6.514, 6.221, 8.415], [-4.231, -0.032, 9.073], [-6.54, -3.787, 9.084], [-6.551, 3.675, 9.092], [-8.692, -0.035, 9.295], [-2.173, 3.807, 9.33], [-4.386, 7.454, 9.469], [-0.03, 0.063, 9.603], [-2.116, 9.09, 11.729], [-3.891, 0.476, 11.729], [-6.242, 3.24, 11.735], [-6.201, -3.68, 11.766], [-8.325, -0.845, 11.89], [-2.558, 3.863, 12.007], [-4.89, 6.616, 12.081], [-8.962, -6.384, 12.133], [-2.435, 1.723, 13.104], [-4.699, 4.405, 13.144], [-5.464, 1.511, 13.166], [-9.748, -2.223, 13.22], [-7.439, -4.851, 13.278], [-3.322, 7.917, 13.341], [-6.912, 6.789, 13.352], [-7.012, -2.153, 13.341], [-9.37, 0.585, 13.374], [-7.564, 4.063, 13.368], [-3.199, -0.928, 13.366], [-2.651, 10.459, 13.454], [-7.563, 1.874, 14.144], [-5.391, -0.628, 14.097], [-0.831, 3.178, 14.179], [-9.636, 4.363, 14.29], [-3.065, 5.8, 14.271], [-5.356, 8.314, 14.341], [-4.196, 2.604, 14.761], [-8.56, -1.169, 14.898], [-6.303, 5.112, 14.923], [-2.007, 0.161, 14.951], [-6.332, -3.716, 14.999], [-2.08, 8.856, 15.103], [-5.893, 1.095, 15.806], [-1.519, 4.847, 15.887], [-8.029, 3.594, 15.929], [-8.048, -5.182, 15.943], [-3.764, 7.393, 15.968], [-2.146, 2.279, 15.918], [-3.803, -1.285, 15.95], [-4.231, 4.666, 15.933], [-6.492, -1.555, 15.969], [-8.633, 0.903, 15.995], [-6.444, 7.199, 16.044], [-10.845, 3.462, 16.071], [-1.66, 6.945, 17.022], [-5.948, 3.196, 16.946], [-3.895, 9.521, 17.049], [-8.154, 5.706, 17.03], [-3.838, 0.803, 16.98], [-8.162, -3.058, 17.014], [-2.706, 3.878, 17.64], [-7.044, 0.116, 17.62], [-4.898, 6.326, 17.669], [-9.234, 2.587, 17.648], [-4.93, -2.395, 17.651], [-0.587, 1.385, 17.661], [-9.714, -2.205, 18.68], [-5.378, 1.591, 18.675], [-3.206, 7.834, 18.67], [-7.509, 4.04, 18.651], [-3.242, -0.891, 18.674], [-7.544, -4.708, 18.674], [-4.792, 4.216, 18.701], [-9.145, 0.47, 18.709], [-6.976, 6.771, 18.722], [-2.632, 10.537, 18.721], [-7.001, -2.005, 18.725], [-2.663, 1.78, 18.723], [-3.11, 5.718, 19.741], [-7.463, 1.945, 19.742], [-5.285, 8.254, 19.731], [-9.603, 4.464, 19.728], [-5.313, -0.52, 19.744], [-0.926, 3.219, 19.748], [-4.205, 2.599, 20.411], [-8.558, -1.167, 20.394], [-6.356, 5.074, 20.372], [-2.024, 8.869, 20.376], [-6.356, -3.69, 20.384], [-2.018, 0.106, 20.374], [-1.558, 4.888, 21.422], [-5.921, 1.13, 21.427], [-3.718, 7.387, 21.4], [-8.061, 3.61, 21.414], [-3.72, -1.362, 21.372], [-8.064, -5.18, 21.402], [-4.284, 4.71, 21.471], [-8.651, 0.942, 21.46], [-6.431, 7.172, 21.437], [-10.811, 3.468, 21.451], [-6.485, -1.565, 21.442], [-2.11, 2.21, 21.461], [-1.645, 6.985, 22.498], [-5.98, 3.246, 22.509], [-3.809, 9.514, 22.452], [-8.165, 5.726, 22.481], [-3.82, 0.776, 22.46], [-8.164, -3.061, 22.443], [-2.714, 3.859, 23.152], [-7.124, 0.066, 23.127], [-4.872, 6.345, 23.146], [-9.275, 2.605, 23.127], [-4.906, -2.446, 23.039], [-0.582, 1.368, 23.156]]}, "structure_relaxed_in_r2scan": {"lattice_angstrom": [[-2.173, 11.292, 0.0], [-8.692, -7.528, 0.0], [-0.75, 5.219, 41.384]], "species": ["Ni", "Ni", "Ni", "Ni", "Ni", "Ni", "Ni", "Ni", "Ni", "Ni", "Ni", "Ni", "Ge", "Ge", "Ge", "Ge", "Ge", "Ge", "Ge", "Ge", "Ge", "Ge", "Ge", "Ge", "Ni", "Ni", "Ni", "Ni", "Ni", "Ni", "Ni", "Ni", "Ni", "Ni", "Ni", "Se", "Se", "Se", "Se", "Se", "Se", "Se", "Cd", "Cd", "Cd", "Cd", "Cd", "Cd", "Se", "Se", "Se", "Se", "Se", "Se", "Se", "Cd", "Cd", "Cd", "Cd", "Cd", "Cd", "Cd", "Se", "Se", "Se", "Se", "Se", "Se", "Se", "Cd", "Cd", "Cd", "Cd", "Cd", "Cd", "Cd", "Se", "Se", "Se", "Se", "Se", "Se", "Se", "Cd", "Cd", "Cd", "Cd", "Cd", "Cd", "Cd", "Se", "Se", "Se", "Se", "Se", "Se", "Se", "Cd", "Cd", "Cd", "Cd", "Cd", "Cd", "Cd", "Se", "Se", "Se", "Se", "Se", "Se", "Se", "Cd", "Cd", "Cd", "Cd", "Cd", "Cd", "Cd", "Se", "Se", "Se", "Se", "Se", "Se", "Se", "Cd", "Cd", "Cd", "Cd", "Cd", "Cd", "Cd", "Se", "Se", "Se", "Se", "Se", "Se", "Se", "Ge", "Ni", "Ni", "Ni", "Ni", "Ni", "Ni", "Ni", "Ni", "Ni", "Ni", "Ni", "Ni", "Ge", "Ge", "Ge", "Ge", "Ge", "Ge", "Ge", "Ge", "Ge", "Ge", "Ge", "Ge", "Ni", "Ni", "Ni", "Ni", "Ni", "Ni", "Ni", "Ni", "Ni", "Ni", "Ni", "Ni", "Ge", "Ge", "Ge", "Ge", "Ge", "Ge", "Ge", "Ge", "Ge", "Ge", "Ge", "Ge", "Ni", "Ni", "Ni", "Ni", "Ni", "Ni", "Ni", "Ni", "Ni", "Ni", "Ni", "Ni", "Ge", "Ge", "Ge", "Ge", "Ge", "Ge", "Ge", "Ge", "Ge", "Ge", "Ge", "Ge", "Ni", "Ni", "Ni", "Ni", "Ni", "Ni", "Ni", "Ni", "Ni", "Ni", "Ni", "Ni", "Ge", "Ge", "Ge", "Ge", "Ge", "Ge", "Ge", "Ge", "Ge", "Ge", "Ge", "Ge"], "cartesian_positions_angstrom": [[-4.654, 5.18, -17.319], [-8.969, 1.372, -17.216], [-4.645, -3.668, -17.232], [-6.784, -1.118, -17.209], [-2.457, 2.674, -17.244], [-6.207, 1.518, -17.208], [-8.382, 3.938, -17.163], [-1.925, 5.324, -17.167], [-0.2, 0.1, -17.169], [-8.451, -4.708, -17.169], [-4.028, -0.99, -17.111], [-4.098, 7.843, -17.099], [-6.777, 5.454, -16.252], [-4.567, 3.095, -16.252], [-8.899, -0.74, -16.132], [-2.215, 0.56, -16.092], [-6.735, -3.234, -16.122], [-2.341, 9.341, -16.003], [-7.662, -6.363, -15.519], [-3.585, 6.096, -15.452], [-7.737, 2.237, -15.436], [-5.6, -0.114, -15.408], [-1.313, 3.674, -15.443], [-3.547, -2.716, -15.354], [-3.054, 2.264, -14.717], [-5.28, 4.697, -14.664], [-7.3, -1.512, -14.642], [-5.202, -4.241, -14.667], [-9.477, 0.861, -14.461], [-5.642, 2.059, -14.536], [-3.465, -0.537, -14.57], [-7.952, -4.349, -14.542], [-1.484, 5.763, -14.517], [-7.819, 4.369, -14.443], [-3.569, 8.199, -14.452], [-2.173, -1.423, -12.854], [-6.386, 5.953, -12.91], [-9.014, 2.699, -12.884], [-4.178, 2.217, -12.677], [-2.218, 7.064, -12.782], [-8.801, -4.941, -12.463], [-6.663, -1.436, -12.42], [-2.204, 4.259, -12.23], [-6.54, 3.399, -11.998], [-6.417, -4.027, -11.812], [-8.563, 0.226, -11.689], [-4.357, -0.375, -11.773], [-0.316, 0.059, -11.746], [-6.506, 3.732, -9.37], [-2.221, 3.882, -9.47], [-4.365, 7.511, -9.572], [-4.303, -0.022, -9.178], [-6.46, -3.846, -9.176], [-8.711, 0.033, -9.106], [-0.076, 0.022, -9.141], [-8.792, -4.923, -8.445], [-2.346, 6.342, -8.42], [-6.502, -1.294, -8.419], [-8.691, 2.592, -8.399], [-2.181, -1.471, -8.395], [-4.295, 2.55, -8.443], [-6.343, 6.285, -8.42], [-8.692, -5.018, -5.757], [-2.173, 6.273, -5.757], [-6.519, -1.255, -5.757], [-8.692, 2.509, -5.757], [-2.173, -1.255, -5.757], [-4.346, 2.509, -5.757], [-6.519, 6.273, -5.757], [-6.519, -3.764, -4.877], [-8.692, 0.0, -4.877], [-4.346, 0.0, -4.877], [-6.519, 3.764, -4.877], [0.0, 0.0, -4.877], [-2.173, 3.764, -4.877], [-4.346, 7.528, -4.877], [-6.519, -3.764, -2.212], [-8.692, 0.0, -2.212], [-4.346, 0.0, -2.212], [-6.519, 3.764, -2.212], [0.0, 0.0, -2.212], [-2.173, 3.764, -2.212], [-4.346, 7.528, -2.212], [-8.692, -5.018, -1.332], [-2.173, 6.273, -1.332], [-6.519, -1.255, -1.332], [-8.692, 2.509, -1.332], [-2.173, -1.255, -1.332], [-4.346, 2.509, -1.332], [-6.519, 6.273, -1.332], [-8.692, -5.018, 1.332], [-2.173, 6.273, 1.332], [-6.519, -1.255, 1.332], [-8.692, 2.509, 1.332], [-2.173, -1.255, 1.332], [-4.346, 2.509, 1.332], [-6.519, 6.273, 1.332], [-6.519, -3.764, 2.212], [-8.692, 0.0, 2.212], [-4.346, 0.0, 2.212], [-6.519, 3.764, 2.212], [0.0, 0.0, 2.212], [-2.173, 3.764, 2.212], [-4.346, 7.528, 2.212], [-6.519, -3.764, 4.877], [-8.692, 0.0, 4.877], [-4.346, 0.0, 4.877], [-6.519, 3.764, 4.877], [0.0, 0.0, 4.877], [-2.173, 3.764, 4.877], [-4.346, 7.528, 4.877], [-8.692, -5.018, 5.757], [-2.173, 6.273, 5.757], [-6.519, -1.255, 5.757], [-8.692, 2.509, 5.757], [-2.173, -1.255, 5.757], [-4.346, 2.509, 5.757], [-6.519, 6.273, 5.757], [-8.745, -4.996, 8.401], [-2.213, 6.3, 8.451], [-6.493, -1.221, 8.404], [-8.8, 2.513, 8.458], [-2.065, -1.323, 8.458], [-4.3, 2.526, 8.37], [-6.498, 6.252, 8.407], [-4.248, -0.019, 9.055], [-6.541, -3.78, 9.098], [-6.552, 3.708, 9.091], [-8.709, -0.006, 9.294], [-2.173, 3.812, 9.334], [-4.366, 7.497, 9.475], [-0.03, 0.092, 9.605], [-2.104, 9.119, 11.739], [-3.901, 0.416, 11.716], [-6.29, 3.21, 11.726], [-6.176, -3.69, 11.77], [-8.356, -0.885, 11.872], [-2.581, 3.846, 12.019], [-4.87, 6.588, 12.085], [-8.98, -6.379, 12.115], [-2.473, 1.694, 13.137], [-4.732, 4.38, 13.144], [-5.423, 1.516, 13.159], [-9.751, -2.228, 13.225], [-7.422, -4.844, 13.278], [-3.315, 7.94, 13.332], [-6.891, 6.777, 13.363], [-7.032, -2.148, 13.335], [-9.356, 0.564, 13.36], [-7.576, 4.102, 13.357], [-3.156, -0.938, 13.371], [-2.626, 10.46, 13.468], [-7.557, 1.89, 14.093], [-5.369, -0.643, 14.058], [-0.816, 3.169, 14.152], [-9.636, 4.379, 14.279], [-3.054, 5.821, 14.251], [-5.354, 8.311, 14.322], [-4.198, 2.597, 14.77], [-8.577, -1.176, 14.9], [-6.306, 5.093, 14.94], [-1.995, 0.15, 14.965], [-6.329, -3.711, 14.992], [-2.072, 8.843, 15.096], [-5.915, 1.104, 15.789], [-1.518, 4.83, 15.883], [-8.028, 3.573, 15.922], [-8.054, -5.177, 15.955], [-3.764, 7.392, 15.971], [-2.122, 2.278, 15.904], [-3.8, -1.303, 15.943], [-4.215, 4.682, 15.911], [-6.482, -1.534, 15.948], [-8.612, 0.913, 15.976], [-6.433, 7.208, 16.03], [-10.808, 3.461, 16.07], [-1.651, 6.943, 17.019], [-5.948, 3.191, 16.955], [-3.89, 9.527, 17.036], [-8.145, 5.698, 17.012], [-3.856, 0.796, 16.967], [-8.147, -3.047, 17.009], [-2.704, 3.868, 17.636], [-7.047, 0.111, 17.618], [-4.896, 6.324, 17.668], [-9.232, 2.576, 17.655], [-4.932, -2.393, 17.646], [-0.6, 1.374, 17.655], [-9.703, -2.202, 18.692], [-5.37, 1.593, 18.698], [-3.206, 7.849, 18.68], [-7.512, 4.05, 18.673], [-3.23, -0.893, 18.691], [-7.534, -4.717, 18.685], [-4.794, 4.21, 18.714], [-9.154, 0.46, 18.729], [-6.985, 6.756, 18.737], [-2.647, 10.535, 18.73], [-6.998, -2.021, 18.744], [-2.675, 1.765, 18.724], [-3.108, 5.725, 19.732], [-7.461, 1.942, 19.736], [-5.281, 8.257, 19.73], [-9.604, 4.452, 19.733], [-5.311, -0.526, 19.736], [-0.929, 3.215, 19.741], [-4.206, 2.596, 20.439], [-8.557, -1.176, 20.42], [-6.346, 5.067, 20.399], [-2.026, 8.868, 20.399], [-6.356, -3.695, 20.413], [-2.027, 0.113, 20.403], [-1.57, 4.877, 21.42], [-5.926, 1.118, 21.436], [-3.728, 7.382, 21.406], [-8.064, 3.598, 21.418], [-3.736, -1.37, 21.386], [-8.073, -5.185, 21.407], [-4.268, 4.714, 21.473], [-8.647, 0.95, 21.459], [-6.421, 7.178, 21.447], [-10.81, 3.475, 21.458], [-6.476, -1.564, 21.447], [-2.108, 2.23, 21.476], [-1.651, 6.989, 22.508], [-5.979, 3.24, 22.535], [-3.822, 9.524, 22.462], [-8.168, 5.717, 22.49], [-3.825, 0.772, 22.49], [-8.169, -3.062, 22.471], [-2.708, 3.876, 23.199], [-7.129, 0.06, 23.151], [-4.849, 6.336, 23.178], [-9.265, 2.616, 23.153], [-4.908, -2.455, 23.071], [-0.577, 1.382, 23.186]]}}, {"contact_face": "(010)", "contact_strains_percent": [-0.9, -6.2], "area_angstrom2": 114.5, "formula": "Cd49Ge72Ni72Se57", "electron_barrier_eV": -0.02, "hole_barrier_eV": 1.44, "interface_energy_J_per_m2": 1.21, "rough_electron_barrier_at_the_opposite_face_eV": -0.05, "k_mesh": [4, 4, 1], "largest_force_eV_per_angstrom": 0.103, "relaxation_settled": true, "thickest_mixed_layer_angstrom": 0.0, "contact_atoms": 144, "contact_atoms_over_3.6_angstrom_from_the_semiconductors": 105, "structure_from_the_learned_potential": {"lattice_angstrom": [[-2.173, 11.292, 0.0], [-8.692, -7.528, 0.0], [2.974, 4.954, 43.424]], "species": ["Ge", "Ge", "Ge", "Ge", "Ni", "Ni", "Ni", "Ge", "Ge", "Ni", "Ni", "Ge", "Ge", "Ni", "Ni", "Ni", "Ni", "Ge", "Ge", "Ge", "Ge", "Ge", "Ge", "Ni", "Ge", "Ni", "Ge", "Ni", "Ni", "Ni", "Ni", "Ni", "Se", "Se", "Se", "Se", "Se", "Se", "Se", "Cd", "Cd", "Cd", "Cd", "Cd", "Cd", "Cd", "Se", "Se", "Se", "Se", "Se", "Se", "Se", "Cd", "Cd", "Cd", "Cd", "Cd", "Cd", "Cd", "Se", "Se", "Se", "Se", "Se", "Se", "Se", "Cd", "Cd", "Cd", "Cd", "Cd", "Cd", "Cd", "Se", "Se", "Se", "Se", "Se", "Se", "Se", "Cd", "Cd", "Cd", "Cd", "Cd", "Cd", "Cd", "Se", "Se", "Se", "Se", "Se", "Se", "Se", "Cd", "Cd", "Cd", "Cd", "Cd", "Cd", "Cd", "Se", "Se", "Se", "Se", "Se", "Se", "Se", "Cd", "Cd", "Cd", "Cd", "Cd", "Cd", "Cd", "Se", "Se", "Se", "Se", "Se", "Se", "Se", "Cd", "Cd", "Cd", "Cd", "Cd", "Cd", "Cd", "Se", "Se", "Se", "Se", "Se", "Se", "Se", "Se", "Ni", "Ni", "Ni", "Ge", "Ni", "Ge", "Ni", "Ge", "Ni", "Ge", "Ge", "Ni", "Ni", "Ge", "Ge", "Ge", "Ge", "Ge", "Ni", "Ge", "Ge", "Ni", "Ge", "Ni", "Ni", "Ni", "Ge", "Ge", "Ni", "Ge", "Ni", "Ni", "Ni", "Ni", "Ni", "Ni", "Ge", "Ge", "Ge", "Ge", "Ge", "Ge", "Ge", "Ge", "Ni", "Ni", "Ni", "Ni", "Ni", "Ni", "Ni", "Ni", "Ni", "Ni", "Ni", "Ni", "Ge", "Ge", "Ge", "Ge", "Ge", "Ge", "Ge", "Ge", "Ni", "Ni", "Ni", "Ni", "Ge", "Ge", "Ge", "Ge", "Ge", "Ge", "Ge", "Ge", "Ni", "Ni", "Ni", "Ni", "Ni", "Ni", "Ni", "Ni", "Ni", "Ni", "Ni", "Ni", "Ge", "Ge", "Ge", "Ge", "Ge", "Ge", "Ge", "Ge", "Ni", "Ni", "Ni", "Ni", "Ge", "Ge", "Ge", "Ge", "Ge", "Ge", "Ge", "Ge", "Ni", "Ni", "Ni", "Ni"], "cartesian_positions_angstrom": [[-3.324, 3.444, -17.339], [-0.486, 2.434, -17.277], [-6.68, 7.195, -17.239], [-3.812, 6.352, -17.272], [-1.479, 6.309, -17.216], [-6.824, -4.806, -17.174], [-3.765, 1.162, -17.164], [-4.872, -0.954, -17.148], [-7.978, 2.621, -17.154], [-7.09, 4.872, -17.14], [-2.767, 8.574, -16.996], [-2.348, 10.875, -17.097], [-7.765, -0.526, -17.08], [-5.63, 2.906, -17.009], [-2.504, -1.037, -16.948], [-8.346, -2.852, -16.962], [-4.401, -2.526, -15.545], [-9.832, 0.338, -15.491], [-1.69, 4.48, -15.495], [-5.204, 4.924, -15.502], [-1.98, 1.111, -15.479], [-5.401, 1.22, -15.405], [-8.979, 4.908, -15.423], [-9.575, 2.717, -15.409], [-6.643, -3.216, -15.343], [-7.707, 1.121, -15.283], [-4.363, 8.542, -15.211], [-6.296, -0.924, -15.205], [-3.766, 2.91, -15.127], [-8.526, -4.627, -15.073], [-7.138, 6.311, -15.052], [-2.987, 6.519, -15.062], [-8.55, 2.448, -13.164], [-2.083, -1.32, -12.984], [-6.52, -1.184, -12.838], [-4.245, 2.564, -12.842], [-6.673, 6.338, -12.773], [-8.667, -4.963, -12.773], [-2.349, 6.329, -12.784], [-10.757, 3.73, -12.12], [-8.759, 0.026, -12.012], [-4.254, -0.007, -12.033], [-6.485, 3.797, -12.016], [-4.495, 7.58, -11.805], [-2.131, 3.826, -11.848], [-6.585, -3.646, -11.767], [-10.85, 3.746, -9.424], [-8.696, 0.015, -9.353], [-4.32, 0.01, -9.364], [-6.536, 3.734, -9.358], [-4.372, 7.532, -9.199], [-2.169, 3.771, -9.228], [-6.532, -3.735, -9.164], [-8.7, -5.076, -8.406], [-2.149, 6.296, -8.4], [-6.505, -1.184, -8.404], [-8.715, 2.512, -8.408], [-2.153, -1.213, -8.408], [-4.365, 2.503, -8.411], [-6.538, 6.217, -8.397], [-8.692, -5.018, -5.757], [-2.173, 6.273, -5.757], [-6.519, -1.255, -5.757], [-8.692, 2.509, -5.757], [-2.173, -1.255, -5.757], [-4.346, 2.509, -5.757], [-6.519, 6.273, -5.757], [-6.519, -3.764, -4.877], [-8.692, 0.0, -4.877], [-4.346, 0.0, -4.877], [-6.519, 3.764, -4.877], [0.0, 0.0, -4.877], [-2.173, 3.764, -4.877], [-4.346, 7.528, -4.877], [-6.519, -3.764, -2.212], [-8.692, 0.0, -2.212], [-4.346, 0.0, -2.212], [-6.519, 3.764, -2.212], [0.0, 0.0, -2.212], [-2.173, 3.764, -2.212], [-4.346, 7.528, -2.212], [-8.692, -5.018, -1.332], [-2.173, 6.273, -1.332], [-6.519, -1.255, -1.332], [-8.692, 2.509, -1.332], [-2.173, -1.255, -1.332], [-4.346, 2.509, -1.332], [-6.519, 6.273, -1.332], [-8.692, -5.018, 1.332], [-2.173, 6.273, 1.332], [-6.519, -1.255, 1.332], [-8.692, 2.509, 1.332], [-2.173, -1.255, 1.332], [-4.346, 2.509, 1.332], [-6.519, 6.273, 1.332], [-6.519, -3.764, 2.212], [-8.692, 0.0, 2.212], [-4.346, 0.0, 2.212], [-6.519, 3.764, 2.212], [0.0, 0.0, 2.212], [-2.173, 3.764, 2.212], [-4.346, 7.528, 2.212], [-6.519, -3.764, 4.877], [-8.692, 0.0, 4.877], [-4.346, 0.0, 4.877], [-6.519, 3.764, 4.877], [0.0, 0.0, 4.877], [-2.173, 3.764, 4.877], [-4.346, 7.528, 4.877], [-8.692, -5.018, 5.757], [-2.173, 6.273, 5.757], [-6.519, -1.255, 5.757], [-8.692, 2.509, 5.757], [-2.173, -1.255, 5.757], [-4.346, 2.509, 5.757], [-6.519, 6.273, 5.757], [-8.719, -5.053, 8.432], [-2.214, 6.268, 8.4], [-6.53, -1.246, 8.425], [-8.658, 2.511, 8.426], [-2.15, -1.172, 8.454], [-4.36, 2.47, 8.443], [-6.546, 6.279, 8.458], [-4.363, 7.584, 9.152], [-6.582, -3.755, 9.226], [-2.218, 3.749, 9.22], [-8.713, -0.006, 9.221], [-6.506, 3.762, 9.319], [-4.357, -0.023, 9.408], [-8.642, -7.528, 9.449], [-9.349, 4.021, 11.739], [-1.634, 4.005, 11.817], [-9.44, 0.12, 11.825], [-5.578, 0.383, 11.847], [-4.489, 7.892, 11.87], [-2.082, 0.292, 11.913], [-5.651, 4.003, 11.956], [-6.412, -3.538, 11.92], [-9.187, 2.138, 13.184], [-4.377, -3.532, 13.269], [-3.573, 3.803, 13.322], [-2.199, 5.979, 13.342], [-7.617, 0.161, 13.333], [-7.778, -5.303, 13.353], [-1.463, 2.25, 13.352], [-3.906, 1.512, 13.404], [-0.258, -0.003, 13.451], [-2.755, 8.981, 13.477], [-3.308, -1.324, 13.498], [-5.602, -1.332, 13.499], [-4.507, 6.212, 13.5], [-6.888, 2.455, 13.587], [-7.821, -2.138, 13.621], [-6.78, 5.485, 13.664], [-9.453, 3.655, 15.156], [-1.904, 3.734, 15.191], [-6.326, -5.393, 15.226], [-5.796, -3.031, 15.229], [-9.138, 0.715, 15.203], [-9.514, -1.64, 15.253], [-4.742, 4.628, 15.264], [-5.174, 2.308, 15.289], [-8.195, -3.762, 15.279], [-2.78, 7.496, 15.291], [-1.568, 0.848, 15.28], [-6.229, 0.114, 15.294], [-1.832, -1.47, 15.319], [-5.121, 7.662, 15.312], [-3.894, 0.1, 15.337], [-7.093, 3.909, 15.414], [-1.379, 2.358, 17.106], [-5.736, -1.43, 17.064], [-4.622, 6.142, 17.117], [-9.001, 2.305, 17.047], [-8.061, -2.211, 17.109], [-3.732, 1.611, 17.135], [-2.613, 9.064, 17.119], [-6.997, 5.419, 17.173], [-7.752, -5.245, 17.126], [-3.398, -1.4, 17.136], [-2.293, 6.069, 17.146], [-6.677, 2.327, 17.145], [-0.159, 0.086, 17.056], [-4.462, -3.589, 17.134], [-3.403, 3.902, 17.079], [-7.76, 0.104, 17.099], [-9.455, -1.493, 18.965], [-5.136, 2.28, 18.958], [-1.854, -1.476, 18.944], [-6.226, -5.262, 18.983], [-8.242, -3.726, 18.942], [-3.884, 0.069, 18.966], [-2.797, 7.575, 18.965], [-7.151, 3.828, 18.972], [-1.879, 3.858, 18.924], [-6.211, 0.069, 18.915], [-5.116, 7.63, 18.956], [-9.485, 3.826, 18.885], [-1.557, 0.83, 18.908], [-5.92, -2.956, 18.922], [-4.826, 4.593, 18.925], [-9.164, 0.814, 18.919], [-1.393, 2.37, 20.748], [-5.744, -1.431, 20.728], [-4.647, 6.124, 20.762], [-8.996, 2.359, 20.726], [-8.079, -2.19, 20.802], [-3.71, 1.593, 20.781], [-2.636, 9.128, 20.774], [-6.982, 5.35, 20.81], [-7.765, -5.202, 20.79], [-3.414, -1.424, 20.787], [-2.314, 6.093, 20.799], [-6.675, 2.322, 20.786], [-0.17, 0.136, 20.722], [-4.492, -3.633, 20.767], [-3.427, 3.901, 20.749], [-7.751, 0.122, 20.742], [-9.489, -1.473, 22.664], [-5.123, 2.272, 22.587], [-1.878, -1.462, 22.606], [-6.244, -5.27, 22.64], [-8.26, -3.723, 22.621], [-3.87, 0.084, 22.642], [-2.798, 7.619, 22.595], [-7.178, 3.804, 22.635], [-1.884, 3.882, 22.56], [-6.187, 0.038, 22.561], [-5.121, 7.596, 22.61], [-9.509, 3.872, 22.542], [-1.582, 0.863, 22.58], [-5.909, -2.986, 22.557], [-4.853, 4.58, 22.578], [-9.17, 0.829, 22.545], [-1.427, 2.437, 24.421], [-5.762, -1.534, 24.367], [-4.757, 6.044, 24.449], [-8.962, 2.391, 24.325], [-8.115, -2.241, 24.483], [-3.79, 1.71, 24.497], [-2.659, 9.172, 24.435], [-7.064, 5.355, 24.498], [-7.764, -5.121, 24.529], [-3.434, -1.424, 24.456], [-2.408, 6.253, 24.515], [-6.631, 2.266, 24.418], [-0.175, 0.206, 24.378], [-4.467, -3.64, 24.424], [-3.377, 4.014, 24.381], [-7.746, 0.064, 24.317]]}, "structure_relaxed_in_r2scan": {"lattice_angstrom": [[-2.173, 11.292, 0.0], [-8.692, -7.528, 0.0], [2.976, 4.917, 43.379]], "species": ["Ge", "Ge", "Ge", "Ge", "Ni", "Ni", "Ni", "Ge", "Ge", "Ni", "Ni", "Ge", "Ge", "Ni", "Ni", "Ni", "Ni", "Ge", "Ge", "Ge", "Ge", "Ge", "Ge", "Ni", "Ge", "Ni", "Ge", "Ni", "Ni", "Ni", "Ni", "Ni", "Se", "Se", "Se", "Se", "Se", "Se", "Se", "Cd", "Cd", "Cd", "Cd", "Cd", "Cd", "Cd", "Se", "Se", "Se", "Se", "Se", "Se", "Se", "Cd", "Cd", "Cd", "Cd", "Cd", "Cd", "Cd", "Se", "Se", "Se", "Se", "Se", "Se", "Se", "Cd", "Cd", "Cd", "Cd", "Cd", "Cd", "Cd", "Se", "Se", "Se", "Se", "Se", "Se", "Se", "Cd", "Cd", "Cd", "Cd", "Cd", "Cd", "Cd", "Se", "Se", "Se", "Se", "Se", "Se", "Se", "Cd", "Cd", "Cd", "Cd", "Cd", "Cd", "Cd", "Se", "Se", "Se", "Se", "Se", "Se", "Se", "Cd", "Cd", "Cd", "Cd", "Cd", "Cd", "Cd", "Se", "Se", "Se", "Se", "Se", "Se", "Se", "Cd", "Cd", "Cd", "Cd", "Cd", "Cd", "Cd", "Se", "Se", "Se", "Se", "Se", "Se", "Se", "Se", "Ni", "Ni", "Ni", "Ge", "Ni", "Ge", "Ni", "Ge", "Ni", "Ge", "Ge", "Ni", "Ni", "Ge", "Ge", "Ge", "Ge", "Ge", "Ni", "Ge", "Ge", "Ni", "Ge", "Ni", "Ni", "Ni", "Ge", "Ge", "Ni", "Ge", "Ni", "Ni", "Ni", "Ni", "Ni", "Ni", "Ge", "Ge", "Ge", "Ge", "Ge", "Ge", "Ge", "Ge", "Ni", "Ni", "Ni", "Ni", "Ni", "Ni", "Ni", "Ni", "Ni", "Ni", "Ni", "Ni", "Ge", "Ge", "Ge", "Ge", "Ge", "Ge", "Ge", "Ge", "Ni", "Ni", "Ni", "Ni", "Ge", "Ge", "Ge", "Ge", "Ge", "Ge", "Ge", "Ge", "Ni", "Ni", "Ni", "Ni", "Ni", "Ni", "Ni", "Ni", "Ni", "Ni", "Ni", "Ni", "Ge", "Ge", "Ge", "Ge", "Ge", "Ge", "Ge", "Ge", "Ni", "Ni", "Ni", "Ni", "Ge", "Ge", "Ge", "Ge", "Ge", "Ge", "Ge", "Ge", "Ni", "Ni", "Ni", "Ni"], "cartesian_positions_angstrom": [[-3.294, 3.482, -17.286], [-0.523, 2.404, -17.205], [-6.716, 7.246, -17.233], [-3.828, 6.352, -17.218], [-1.493, 6.344, -17.246], [-6.867, -4.797, -17.228], [-3.77, 1.201, -17.235], [-4.844, -0.931, -17.144], [-7.997, 2.718, -17.162], [-7.066, 4.939, -17.155], [-2.787, 8.552, -16.992], [-2.313, 10.858, -17.128], [-7.774, -0.523, -17.089], [-5.637, 2.905, -17.007], [-2.48, -1.011, -16.944], [-8.351, -2.846, -16.96], [-4.377, -2.501, -15.543], [-9.786, 0.387, -15.516], [-1.651, 4.551, -15.492], [-5.226, 4.869, -15.525], [-2.024, 1.091, -15.53], [-5.358, 1.208, -15.416], [-8.913, 4.963, -15.448], [-9.579, 2.784, -15.381], [-6.603, -3.183, -15.369], [-7.667, 1.188, -15.352], [-4.34, 8.575, -15.187], [-6.298, -0.89, -15.188], [-3.798, 2.902, -15.09], [-8.459, -4.531, -15.04], [-7.047, 6.335, -15.007], [-2.899, 6.603, -15.019], [-8.565, 2.453, -13.16], [-2.119, -1.324, -12.894], [-6.547, -1.216, -12.82], [-4.27, 2.562, -12.793], [-6.642, 6.318, -12.706], [-8.684, -4.974, -12.767], [-2.349, 6.341, -12.74], [-10.766, 3.718, -12.127], [-8.762, 0.028, -12.016], [-4.298, -0.012, -12.029], [-6.512, 3.781, -11.998], [-4.486, 7.58, -11.752], [-2.135, 3.825, -11.864], [-6.587, -3.676, -11.791], [-10.849, 3.749, -9.409], [-8.694, 0.016, -9.34], [-4.328, 0.007, -9.34], [-6.541, 3.731, -9.326], [-4.37, 7.53, -9.141], [-2.17, 3.769, -9.221], [-6.537, -3.74, -9.167], [-8.702, -5.073, -8.415], [-2.141, 6.288, -8.406], [-6.509, -1.194, -8.413], [-8.722, 2.508, -8.412], [-2.153, -1.205, -8.417], [-4.364, 2.502, -8.419], [-6.551, 6.219, -8.405], [-8.692, -5.018, -5.757], [-2.173, 6.273, -5.757], [-6.519, -1.255, -5.757], [-8.692, 2.509, -5.757], [-2.173, -1.255, -5.757], [-4.346, 2.509, -5.757], [-6.519, 6.273, -5.757], [-6.519, -3.764, -4.877], [-8.692, 0.0, -4.877], [-4.346, 0.0, -4.877], [-6.519, 3.764, -4.877], [0.0, 0.0, -4.877], [-2.173, 3.764, -4.877], [-4.346, 7.528, -4.877], [-6.519, -3.764, -2.212], [-8.692, 0.0, -2.212], [-4.346, 0.0, -2.212], [-6.519, 3.764, -2.212], [0.0, 0.0, -2.212], [-2.173, 3.764, -2.212], [-4.346, 7.528, -2.212], [-8.692, -5.018, -1.332], [-2.173, 6.273, -1.332], [-6.519, -1.255, -1.332], [-8.692, 2.509, -1.332], [-2.173, -1.255, -1.332], [-4.346, 2.509, -1.332], [-6.519, 6.273, -1.332], [-8.692, -5.018, 1.332], [-2.173, 6.273, 1.332], [-6.519, -1.255, 1.332], [-8.692, 2.509, 1.332], [-2.173, -1.255, 1.332], [-4.346, 2.509, 1.332], [-6.519, 6.273, 1.332], [-6.519, -3.764, 2.212], [-8.692, 0.0, 2.212], [-4.346, 0.0, 2.212], [-6.519, 3.764, 2.212], [0.0, 0.0, 2.212], [-2.173, 3.764, 2.212], [-4.346, 7.528, 2.212], [-6.519, -3.764, 4.877], [-8.692, 0.0, 4.877], [-4.346, 0.0, 4.877], [-6.519, 3.764, 4.877], [0.0, 0.0, 4.877], [-2.173, 3.764, 4.877], [-4.346, 7.528, 4.877], [-8.692, -5.018, 5.757], [-2.173, 6.273, 5.757], [-6.519, -1.255, 5.757], [-8.692, 2.509, 5.757], [-2.173, -1.255, 5.757], [-4.346, 2.509, 5.757], [-6.519, 6.273, 5.757], [-8.706, -5.041, 8.42], [-2.213, 6.268, 8.387], [-6.526, -1.234, 8.405], [-8.657, 2.526, 8.399], [-2.138, -1.175, 8.44], [-4.362, 2.481, 8.429], [-6.546, 6.273, 8.427], [-4.369, 7.575, 9.163], [-6.564, -3.742, 9.243], [-2.213, 3.748, 9.243], [-8.713, 0.017, 9.216], [-6.518, 3.768, 9.35], [-4.343, -0.011, 9.397], [-8.638, -7.509, 9.473], [-9.327, 3.998, 11.734], [-1.59, 4.015, 11.83], [-9.438, 0.117, 11.815], [-5.564, 0.368, 11.853], [-4.462, 7.849, 11.876], [-2.061, 0.261, 11.926], [-5.624, 4.004, 11.947], [-6.35, -3.52, 11.916], [-9.231, 2.105, 13.135], [-4.322, -3.509, 13.237], [-3.542, 3.836, 13.344], [-2.248, 5.983, 13.447], [-7.582, 0.225, 13.271], [-7.816, -5.229, 13.401], [-1.523, 2.23, 13.314], [-3.903, 1.527, 13.446], [-0.224, 0.047, 13.431], [-2.778, 9.019, 13.497], [-3.384, -1.306, 13.565], [-5.701, -1.444, 13.396], [-4.554, 6.182, 13.54], [-6.926, 2.497, 13.599], [-7.942, -2.073, 13.673], [-6.836, 5.512, 13.677], [-9.485, 3.652, 15.191], [-1.926, 3.722, 15.236], [-6.362, -5.389, 15.242], [-5.8, -3.044, 15.239], [-9.132, 0.743, 15.21], [-9.55, -1.612, 15.329], [-4.774, 4.623, 15.315], [-5.191, 2.301, 15.302], [-8.212, -3.729, 15.316], [-2.786, 7.54, 15.313], [-1.556, 0.88, 15.305], [-6.225, 0.058, 15.255], [-1.847, -1.455, 15.354], [-5.138, 7.656, 15.32], [-3.885, 0.118, 15.387], [-7.122, 3.9, 15.434], [-1.348, 2.375, 17.16], [-5.704, -1.412, 17.093], [-4.603, 6.16, 17.16], [-8.96, 2.328, 17.079], [-8.035, -2.22, 17.131], [-3.702, 1.602, 17.169], [-2.581, 9.056, 17.13], [-6.979, 5.41, 17.176], [-7.738, -5.276, 17.14], [-3.386, -1.443, 17.158], [-2.301, 6.033, 17.166], [-6.655, 2.285, 17.157], [-0.191, 0.06, 17.107], [-4.477, -3.611, 17.168], [-3.439, 3.871, 17.137], [-7.767, 0.076, 17.11], [-9.434, -1.456, 18.971], [-5.113, 2.311, 18.968], [-1.835, -1.448, 18.958], [-6.203, -5.223, 18.987], [-8.268, -3.735, 18.955], [-3.922, 0.046, 18.968], [-2.829, 7.559, 18.955], [-7.187, 3.815, 18.958], [-1.886, 3.903, 18.946], [-6.227, 0.109, 18.927], [-5.129, 7.673, 18.978], [-9.497, 3.866, 18.906], [-1.6, 0.84, 18.941], [-5.947, -2.932, 18.938], [-4.87, 4.611, 18.95], [-9.19, 0.834, 18.926], [-1.357, 2.39, 20.743], [-5.701, -1.403, 20.736], [-4.614, 6.137, 20.762], [-8.96, 2.384, 20.729], [-8.031, -2.204, 20.783], [-3.67, 1.574, 20.766], [-2.577, 9.113, 20.744], [-6.944, 5.323, 20.789], [-7.749, -5.254, 20.773], [-3.39, -1.466, 20.78], [-2.298, 6.055, 20.776], [-6.663, 2.284, 20.765], [-0.184, 0.108, 20.739], [-4.512, -3.664, 20.778], [-3.441, 3.873, 20.753], [-7.772, 0.093, 20.746], [-9.449, -1.448, 22.629], [-5.109, 2.292, 22.553], [-1.833, -1.432, 22.58], [-6.212, -5.247, 22.6], [-8.277, -3.743, 22.589], [-3.896, 0.063, 22.606], [-2.8, 7.612, 22.546], [-7.19, 3.788, 22.625], [-1.886, 3.93, 22.546], [-6.204, 0.081, 22.554], [-5.097, 7.63, 22.575], [-9.51, 3.907, 22.549], [-1.618, 0.885, 22.563], [-5.951, -2.962, 22.543], [-4.878, 4.591, 22.562], [-9.19, 0.855, 22.538], [-1.401, 2.44, 24.372], [-5.702, -1.513, 24.347], [-4.738, 6.045, 24.427], [-8.918, 2.395, 24.316], [-8.049, -2.285, 24.437], [-3.764, 1.705, 24.45], [-2.599, 9.136, 24.4], [-7.046, 5.354, 24.456], [-7.759, -5.187, 24.488], [-3.394, -1.458, 24.401], [-2.404, 6.231, 24.44], [-6.604, 2.201, 24.392], [-0.195, 0.162, 24.359], [-4.454, -3.66, 24.337], [-3.376, 4.005, 24.361], [-7.762, 0.018, 24.31]]}}], "notes_on_the_results": {"notes": ["in cells 1 and 2 the two interfaces together are rich in the semiconductor's anions, as the search could choose among a face's endings and add atoms; a real contact with fewer to draw on could have another barrier", "at electron barriers under 0.16 eV the Fermi level is inside r²SCAN's own conduction band, whose electrons may hold the barrier up", "the search could add or remove atoms at the chemical potentials given, as if from a reservoir, and the interface energy includes what that gained; had the two crystals been their only source, with pure elements left over, the same cells would give 1.69 J/m², or less if those elements reacted in turn", "the calculated gap is 0.2 to 0.4 eV narrower than the measured one"]}, "run_times": ["structure search with the learned potential PET-MAD, 3 runs (198 to 250 atoms): 1,434 to 1,743 s each on 16 vCPUs (AMD EPYC).", "r²SCAN relaxation in our DFT code, 2 runs (236 to 250 atoms): 411 to 656 s each on 60 vCPUs (AMD EPYC, Intel Xeon).", "r²SCAN single point in our DFT code (236 atoms): 3,445 s on 60 vCPUs (Intel Xeon).", "r²SCAN single point in our DFT code (250 atoms): 845 s on 60 vCPUs (Intel Xeon)."]}